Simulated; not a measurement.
{"formula": "KLiNp2Se4", "space_group": "Cmcm", "property": "electric field gradients and quadrupole couplings", "method": {"name": "r²SCAN+rVV10", "program": "dft", "known_error": "In our tests on 74 crystals, none a known magnet or with a U, 83 quadrupole couplings lay typically 10% from the measured ones, but small ones can be far off, and in four salts with nearly degenerate d orbitals Fe's Mössbauer splittings were mostly 1.6 to 3 times too large."}, "notes": ["The gradients are for atoms at rest. Vzz is the tensor's principal value of largest size. A coupling is the size of eQVzz/h, for the isotope's tabulated quadrupole moment Q (Stone, IAEA, INDC(NDS)-0833, 2021). A site's number counts its element's sites in the structure's order.", "Spin–orbit coupling is left out, which can move the gradients at and beside Np. In our tests it moved some heavy elements' by next to nothing, and Bi's in Bi₂Se₃ by over half.", "The gradients are those of the magnetic state, whose order, uneven filling of the orbitals or slight distortion can give a site a gradient or an asymmetry that the structure's symmetry forbids. Where it makes a site's atoms differ, the largest is given. An NQR line leaves out the hyperfine field of that order, which would split it.", "The remaining notes are on the crystal's structure and ground state.", "A partly filled 5f shell has several states in r²SCAN, and a calculation can end in one that is up to 0.1 eV per atom above the lowest, with another gap and another ranking of the magnetic orders.", "The ground state's moments on neptunium are the spins alone, without the orbital moments that spin–orbit coupling brings. The real moments on neptunium, and their order, may be quite different, or they may vanish.", "r²SCAN puts the filled 5f levels of neptunium too high and the empty ones too low, so the real gap may be much wider than r²SCAN's.", "The ground state's two gaps alone don't show whether spin–orbit coupling has inverted the bands.", "r²SCAN+rVV10 can choose the wrong magnetic order, or give one to a crystal that really has none."], "caution": "Some of these results are doubtful; see the notes after them.", "structure": {"cell": {"a": 4.255, "b": 14.114, "c": 14.724}, "sites": [["K", "4c", 0, 0.109, 0.25], ["Li", "4c", 0, 0.837, 0.25], ["Np", "8f", 0, 0.3666, 0.0612], ["Se", "4a", 0, 0, 0], ["Se", "4c", 0, 0.4315, 0.25], ["Se", "8f", 0, 0.2657, 0.6122]], "relaxed_in": "r²SCAN+rVV10", "starting_structure": "a calculated one from the Alexandria database"}, "values": {"sites": {"K": {"Vzz_1e21_V_per_m2": 0.8, "asymmetry": 0.01, "isotope": "39K", "quadrupole_coupling_size_MHz": 1.17, "highest_NQR_line_MHz": 0.586}, "Li": {"Vzz_1e21_V_per_m2": -0.053, "asymmetry": 0.6, "Vzz_axis": "along a", "isotope": "7Li", "quadrupole_coupling_size_MHz": 0.052, "highest_NQR_line_MHz": 0.027}, "Np": {"Vzz_1e21_V_per_m2": null}, "Se1": {"Vzz_1e21_V_per_m2": 2.59, "asymmetry": 0.87}, "Se2": {"Vzz_1e21_V_per_m2": 1.6, "asymmetry": 0.03}, "Se3": {"Vzz_1e21_V_per_m2": 1.43, "asymmetry": 0.59}}}, "ground_state": {"method": "r²SCAN+rVV10", "program": "dft", "energy_above_hull_meV_per_atom": 6, "magnetic_order": "antiferromagnetic"}, "notes_on_the_results": {"notes": ["In 10²¹ V/m², Vzz comes out as +6.24 (asymmetry 0.14) at Np. That isn't given as a value, since the f shell may be partly filled, and this calculation can't be relied on for which of its orbitals are filled.", "Where the asymmetry is near 1, Vzz's sign and axis say little."]}, "run_times": {"this_property": ["r²SCAN+rVV10 single point with electric field gradients (16 atoms, 450 k-points, spin-polarised): 17 min on 32 vCPUs (Intel Xeon).", "r²SCAN+rVV10 single point with electric field gradients (16 atoms, 192 k-points, spin-polarised): 5.4 min on 16 vCPUs (Intel Xeon).", "Together these used 10 vCPU-hours."]}}